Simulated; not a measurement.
{"material": "amorphous Zr₇₇Hf₂₃ oxynitride with 24% N", "family": "amorphous high-κ oxides", "design": {"base": "Zr", "second": "Hf", "second_percent": 23, "third": null, "third_percent": 0, "fourth": null, "fourth_percent": 0, "nitrogen": 24}, "nominal_atomic_percent": {"Hf": 8.26, "N": 15.38, "O": 48.72, "Zr": 27.64}, "method": "One cell of this glass, which learned potentials quenched from the melt and DFT then relaxed. One cell's values scatter about the glass's. Springs kept the hot anions from pairing. So fast a quench leaves more disorder than a real glass has, and the composition may really crystallise or unmix. VASP then calculated the cells in r²SCAN+rVV10 at one k-point, without spin. A cell counts as relaxed if no force is over 0.15 eV/Å. A learned potential proposes how the ions follow a strain or a field, and directions in which it slides are pinned. That can leave one cell's modulus a fifth too high. The moduli are Voigt's averages, an upper bound. Neighbours are counted within 1.32 times the cation's usual distance to its three nearest anions, and their means are over the cations. The mean bond length averages each kind of bond's median. The formation energy is from the elements' crystals and molecules, whose runs had their own cutoff and k-meshes, with no correction. The electrons' responses are plain r²SCAN's. The spectrum is of independent electrons on a finer mesh, with the empty bands raised by HSE06's shift. Tauc's line is fitted where α is 30,000 to 200,000 per cm, and no gap is given where it ends well below the cells' lowest transitions. The index is at 633 nm, from ε∞ in a finite field, with that spectrum's dispersion.", "check_against_measurements": {"summary": "Against measurements on dense films and bulk glasses of oxides and oxynitrides, this method's mean error, and its root-mean-square error in a change, were: density 1% low and 5% (45 cases); Young's modulus 18% low and 21% (29 cases); index 1% high and 3% (34 cases); dielectric constant κ 3% low and 37% (76 cases); Tauc gap 13% low and 23% (31 cases, and 1 with no value). Over amorphous materials of all sorts, they were 1% high and 2% for 50 bond lengths, and 1% high and 13% for 53 coordination numbers. No formation energy or thermal conductivity was compared.", "properties": {"density": {"bar": "met", "least_change_taken_as_resolved": "12%"}, "Young's modulus": {"bar": "missed, with an error in a change of 21% (23% among films), against a bar of 11% and 64% for predicting no change", "least_change_taken_as_resolved": "26%"}, "refractive index": {"bar": "missed, with an error in a change of 4.1% among films, against a bar of 3.5% and 19% for predicting no change", "least_change_taken_as_resolved": "7%"}, "dielectric constant κ": {"bar": "missed, with an error in a change of 37% (45% among films), against a bar of 15% and 90% for predicting no change", "least_change_taken_as_resolved": "57%"}, "Tauc gap": {"bar": "missed, with an error in a change of 23%, against a bar of 9% and 39% for predicting no change", "least_change_taken_as_resolved": "26%"}, "mean bond length": {"bar": "missed, with an error in a change of 2.7% among films, against a bar of 2% and 22% for predicting no change", "least_change_taken_as_resolved": "4%"}, "mean coordination number": {"bar": "missed, with an error in a change of 13% (15% among films), against a bar of 10% and 69% for predicting no change", "least_change_taken_as_resolved": "17%"}}}, "known_limit": "In the comparison with measurements, five of nine films with much La or Zr had a calculated κ of 1.6 to 1.8 times the measured one, though two of LaLuO₃ had a third too little. So a rise in κ that comes from adding either may not be real.", "atoms_in_the_cell": {"Hf": 8, "N": 14, "O": 47, "Zr": 26}, "density_g_per_cm3": 6.836, "youngs_modulus_gpa": 176.977, "mean_coordination": 6.412, "mean_bond_length_angstrom": 2.155, "formation_energy_ev_per_atom": -3.208, "bulk_modulus_gpa": 153.863, "shear_modulus_gpa": 67.636, "failures": [], "structure_from_the_learned_potential": {"cubic_cell_side_angstrom": 10.491, "positions_angstrom": {"Hf": [[0.83, 0.08, 7.068], [3.248, 7.514, 1.941], [5.869, 6.789, 4.438], [2.567, 0.508, 10.085], [5.95, 10.309, 5.26], [4.25, 2.343, 7.585], [3.264, 4.291, 2.86], [7.928, 7.771, 8.9]], "N": [[5.764, 7.439, 9.061], [9.78, 8.405, 3.785], [4.214, 1.678, 9.459], [6.931, 6.245, 2.732], [6.244, 1.019, 0.977], [1.274, 2.034, 3.174], [2.855, 3.911, 7.976], [2.703, 6.587, 8.15], [8.064, 7.044, 0.352], [5.221, 8.204, 1.226], [0.656, 5.002, 9.329], [7.998, 5.487, 8.288], [5.833, 1.672, 6.299], [6.965, 8.587, 4.199]], "O": [[9.338, 2.777, 2.402], [3.847, 9.532, 9.307], [7.726, 10.338, 6.277], [6.991, 5.275, 5.607], [0.639, 5.033, 6.703], [1.067, 10.064, 9.066], [9.554, 0.742, 8.046], [2.077, 5.986, 3.011], [9.104, 1.88, 0.093], [9.65, 6.736, 5.867], [10.035, 7.686, 9.036], [1.348, 10.351, 4.937], [7.332, 7.627, 6.904], [4.149, 7.695, 3.805], [9.766, 6.441, 2.22], [9.665, 4.695, 4.2], [6.962, 2.641, 8.822], [8.191, 2.934, 5.605], [1.897, 8.731, 2.97], [4.243, 2.561, 3.989], [4.755, 5.018, 4.097], [4.695, 6.638, 6.362], [1.277, 2.148, 9.704], [9.28, 3.287, 7.78], [3.591, 10.438, 1.238], [2.359, 3.903, 4.869], [2.205, 8.914, 6.996], [1.871, 6.999, 0.417], [2.77, 1.193, 6.901], [0.562, 2.07, 6.103], [1.995, 4.031, 1.13], [1.869, 6.991, 5.432], [10.21, 8.981, 6.765], [9.267, 0.77, 3.938], [4.081, 5.691, 1.336], [3.883, 0.116, 4.201], [9.647, 4.454, 0.721], [4.6, 9.18, 6.197], [7.695, 9.7, 9.545], [6.42, 0.82, 3.579], [4.338, 2.946, 1.576], [8.868, 9.96, 1.613], [0.766, 0.407, 1.04], [7.062, 4.27, 0.601], [7.048, 3.278, 3.133], [4.957, 4.116, 6.664], [5.05, 4.838, 9.47]], "Zr": [[7.843, 1.682, 7.194], [0.922, 3.385, 8.031], [0.549, 2.672, 1.148], [4.041, 8.124, 7.877], [2.758, 5.241, 9.796], [3.048, 5.215, 6.317], [0.81, 7.198, 7.37], [4.683, 1.115, 2.467], [8.278, 4.743, 2.326], [8.906, 4.896, 6.406], [7.919, 1.272, 2.243], [5.573, 2.796, 10.462], [5.58, 9.66, 10.432], [0.341, 6.537, 4.011], [10.063, 2.602, 4.356], [8.573, 8.567, 5.581], [6.014, 5.681, 7.692], [9.664, 0.076, 9.988], [10.397, 6.404, 0.166], [6.035, 3.388, 4.887], [0.316, 10.108, 3.018], [8.15, 7.986, 2.422], [8.504, 3.941, 9.571], [2.873, 8.869, 4.948], [6.002, 6.354, 0.513], [2.501, 1.745, 4.824]]}}, "structure_relaxed_by_dft": {"cubic_cell_side_angstrom": 10.487, "positions_angstrom": {"Hf": [[0.834, 0.078, 7.068], [3.259, 7.533, 1.943], [5.877, 6.807, 4.46], [2.563, 0.493, 10.093], [5.949, 10.299, 5.252], [4.252, 2.325, 7.591], [3.29, 4.319, 2.853], [7.926, 7.776, 8.864]], "N": [[5.766, 7.435, 9.059], [9.789, 8.402, 3.781], [4.222, 1.656, 9.464], [6.943, 6.259, 2.745], [6.237, 1.014, 0.983], [1.239, 1.946, 3.178], [2.862, 3.909, 7.986], [2.714, 6.577, 8.139], [8.078, 7.024, 0.331], [5.246, 8.209, 1.226], [0.644, 5.014, 9.312], [7.99, 5.488, 8.282], [5.832, 1.669, 6.297], [6.968, 8.606, 4.18]], "O": [[9.325, 2.762, 2.41], [3.833, 9.52, 9.309], [7.711, 10.327, 6.292], [6.983, 5.262, 5.612], [0.646, 5.023, 6.684], [1.067, 10.063, 9.063], [9.568, 0.751, 8.034], [2.1, 6.005, 3.009], [9.102, 1.889, 0.076], [9.652, 6.741, 5.859], [10.029, 7.699, 9.038], [1.342, 10.334, 4.957], [7.32, 7.614, 6.876], [4.159, 7.7, 3.799], [9.763, 6.438, 2.213], [9.655, 4.691, 4.195], [6.949, 2.644, 8.82], [8.192, 2.93, 5.602], [1.901, 8.735, 2.974], [4.224, 2.577, 3.986], [4.758, 5.035, 4.11], [4.687, 6.633, 6.364], [1.296, 2.162, 9.703], [9.277, 3.287, 7.785], [3.58, 10.42, 1.253], [2.341, 3.912, 4.839], [2.205, 8.907, 7.004], [1.87, 7.0, 0.422], [2.761, 1.196, 6.906], [0.561, 2.071, 6.097], [1.981, 4.031, 1.167], [1.869, 6.99, 5.438], [10.202, 8.974, 6.779], [9.239, 0.75, 3.959], [4.088, 5.707, 1.332], [3.88, 0.129, 4.217], [9.656, 4.442, 0.731], [4.61, 9.164, 6.188], [7.69, 9.701, 9.532], [6.399, 0.836, 3.587], [4.32, 2.94, 1.571], [8.885, 9.962, 1.608], [0.773, 0.407, 1.025], [7.058, 4.272, 0.599], [7.026, 3.273, 3.118], [4.939, 4.099, 6.655], [5.052, 4.841, 9.47]], "Zr": [[7.835, 1.676, 7.202], [0.926, 3.373, 8.004], [0.547, 2.661, 1.152], [4.037, 8.124, 7.874], [2.752, 5.236, 9.782], [3.041, 5.217, 6.295], [0.804, 7.196, 7.384], [4.664, 1.118, 2.478], [8.277, 4.743, 2.327], [8.909, 4.905, 6.4], [7.904, 1.261, 2.255], [5.578, 2.788, 10.475], [5.577, 9.661, 10.419], [0.351, 6.535, 4.002], [10.028, 2.587, 4.36], [8.584, 8.585, 5.564], [6.011, 5.657, 7.676], [9.66, 0.07, 9.976], [10.39, 6.411, 0.167], [6.03, 3.383, 4.884], [0.34, 10.129, 3.017], [8.156, 7.986, 2.406], [8.514, 3.933, 9.577], [2.872, 8.862, 4.947], [6.004, 6.346, 0.492], [2.486, 1.76, 4.824]]}}, "run_times": ["melt and quench on the learned potential PET-MAD-S 1.6 (with VASP's single points, to correct its pressure), 6 runs (95 to 103 atoms): 5,321 to 11,198 s each on 4 vCPUs (AMD EPYC).", "r²SCAN+rVV10 relaxation in VASP, 6 runs (95 to 103 atoms): 570 to 773 s each on 16 vCPUs (AMD EPYC).", "r²SCAN response to a field in VASP, 4 runs (103 atoms): 1,091 to 2,856 s each on 16 vCPUs (AMD EPYC, Intel Xeon).", "r²SCAN+rVV10 force constants in VASP, 4 runs (103 atoms): 451 to 1,231 s each on 16 vCPUs (AMD EPYC, Intel Xeon).", "r²SCAN+rVV10 elastic constants in VASP, 6 runs (95 to 103 atoms): 957 to 1,666 s each on 16 vCPUs (AMD EPYC, Intel Xeon).", "HSE06 levels in VASP, 4 runs (103 atoms): 175 to 405 s each on 16 vCPUs (AMD EPYC, Intel Xeon).", "r²SCAN optical spectrum in VASP, 4 runs (103 atoms): 947 to 1,400 s each on 16 vCPUs (AMD EPYC, Intel Xeon)."]}